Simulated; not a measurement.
{"formula": "Ni2Zn", "space_group": "C2/m", "property": "magnetic moments under pressure", "method": {"name": "r²SCAN, from cells of slightly less and more volume with the shape and atoms relaxed, at 0 K", "program": "dft", "known_error": "In our tests of r²SCAN on three strongly magnetic metals, the net moment's fall with pressure was within 12% of the measured one in two of them, but three times too small in YFe₂, and in 29 crystals whose d ln m/d ln V was 1 or more, another meta-GGA found no magnetic order in half, and typically differed by a factor of two in the rest."}, "notes": ["The remaining notes are on the crystal's structure and ground state.", "r²SCAN can give a metal moments that are too large, or that the real one lacks, and can choose the wrong order."], "values": {"log_moment_slope_with_log_volume": 1.64, "hydrostatic_bulk_modulus_GPa": 183}, "structure": {"cell": {"a": 7.654, "b": 3.633, "c": 4.986, "beta": 104.32}, "sites": [["Ni", "2a", 0, 0, 0], ["Ni", "2c", 0, 0, 0.5], ["Ni", "4i", 0.3305, 0, 0.1623], ["Zn", "4i", 0.3384, 0, 0.6734]], "relaxed_in": "r²SCAN", "starting_structure": "a calculated one from the Alexandria database"}, "ground_state": {"method": "r²SCAN", "program": "dft", "energy_above_hull_meV_per_atom": 24, "magnetic_order": "ferromagnetic"}, "notes_on_the_results": {"notes": ["With 2% less and more volume (steps of 0.02 in ln V), and the shape and atoms relaxed, in the same magnetic order, the pressure changes by +3.85 and −3.49 GPa, which is a bulk modulus of 183 GPa. Each 1% of volume changes a by 0.32%, b by 0.33% and c by 0.35%, and the angles too.", "The integral of the spin density's size, which is 0.28 μB per atom, changes by −3.26% when squeezed and by +3.31% when stretched, so d ln m/d ln V is 1.64. The net moment changes by −0.016 and +0.017 μB per formula unit."]}, "run_times": {"this_property": ["r²SCAN relaxation in a fixed cell, 9 runs (6 atoms, 1,470 k-points, spin-polarised): from 28 s to 67 s (both of those: 3 steps) on 16 vCPUs (Intel Xeon), summing to 5.8 min."]}}